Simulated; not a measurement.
{"formula": "PtCu2Au2", "space_group": "Cmmm", "property": "band gap", "method": {"name": "HSE06, without phonons or spin–orbit coupling", "program": "dft", "known_error": "In our tests HSE06 closed several narrow gaps, of up to 0.3 eV, and an optical one of 0.75 eV. A zero can also be false where the real crystal has a lower symmetry."}, "caution": "The crystal's structure or ground state is in some doubt; see the notes after the results.", "values": {"band_gap_eV": 0.0, "band_gap_with_spin_orbit_eV": null}, "structure": {"cell": {"a": 2.805, "b": 19.158, "c": 2.791}, "sites": [["Pt", "2a", 0, 0, 0], ["Cu", "4j", 0, 0.4101, 0.5], ["Au", "4i", 0, 0.1851, 0]], "relaxed_in": "r²SCAN", "starting_structure": "a calculated one from the Alexandria database"}, "ground_state": {"method": "r²SCAN", "program": "dft", "energy_above_hull_meV_per_atom": 16, "band_gap_eV": 0.0, "band_gap_with_spin_orbit_eV": 0.0, "magnetic_order": "none"}, "notes_on_the_results": {"notes": ["HSE06 with spin–orbit coupling wasn't run, since so plain a metal would have no gap with it either.", "The remaining notes are on the crystal's structure and ground state.", "Another structure of this formula, one from our own calculations in space group I4/mmm, lies 16 meV per atom below the crystal."]}, "run_times": {"this_property": ["HSE06 single point with band energies (5 atoms, 196 k-points, bands at 11 k-points): 17 s on 16 vCPUs (AMD EPYC)."]}}